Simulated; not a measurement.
{"material": "amorphous As₂₅Ge₇Sb₆Te₆₂", "nominal_atomic_percent": {"As": 25.0, "Ge": 7.0, "Sb": 6.0, "Te": 62.0}, "how_its_cells_were_made": "A learned potential (a NEP) cooled 6 melts of about 100 atoms (starting temperature 1200 K) at 0.7 K/ps, under 0.3 GPa, and another, PET-MAD, annealed them. VASP, in r²SCAN+rVV10 without spin, then relaxed each glass's atoms and volume at 0 K. The melts were cooled under a load, which was chosen to bring six trial glasses near their measured densities. So fast a quench leaves more disorder than a real glass has, and the composition may really crystallise or unmix.", "cell": "Number 4 of 6. One cell's values scatter about the glass's.", "atoms_in_the_cell": {"As": 26, "Ge": 7, "Sb": 6, "Te": 64}, "structure": {"method": "A learned potential's quench, last relaxed in r²SCAN+rVV10 by our DFT code.", "cubic_cell_side_angstrom": 15.192, "positions_angstrom": {"As": [[9.06, 9.74, 11.71], [2.5, 13.73, 13.78], [11.59, 7.53, 9.98], [14.7, 6.52, 1.45], [12.32, 9.53, 8.76], [3.91, 3.34, 8.41], [1.7, 12.58, 9.65], [0.82, 11.64, 1.94], [6.84, 3.16, 10.84], [3.62, 2.0, 13.4], [12.75, 0.94, 12.56], [6.13, 4.4, 8.82], [14.22, 2.91, 12.29], [3.97, 4.74, 6.34], [10.55, 11.53, 12.52], [2.99, 6.91, 7.07], [7.48, 12.68, 10.04], [2.05, 13.69, 2.71], [4.08, 12.98, 1.51], [8.18, 5.32, 2.42], [3.09, 7.91, 0.91], [8.1, 4.94, 12.1], [5.32, 14.45, 7.59], [9.69, 3.49, 8.79], [11.86, 2.74, 2.62], [9.11, 12.73, 8.14]], "Ge": [[11.41, 4.02, 6.96], [9.28, 12.7, 3.01], [0.83, 8.72, 13.46], [4.99, 1.63, 6.97], [12.74, 12.88, 3.58], [5.15, 3.94, 1.41], [10.61, 1.99, 11.95]], "Sb": [[9.71, 14.77, 15.07], [12.3, 0.37, 6.36], [1.0, 15.12, 6.42], [14.89, 2.96, 14.9], [14.93, 8.98, 9.44], [6.04, 14.68, 2.38]], "Te": [[6.71, 6.92, 5.93], [8.25, 10.43, 7.27], [14.08, 8.89, 0.46], [12.5, 0.94, 15.14], [10.24, 3.04, 4.81], [6.41, 3.79, 3.66], [3.78, 1.58, 4.67], [12.05, 9.13, 2.58], [7.29, 7.09, 10.88], [4.12, 8.06, 4.93], [6.58, 5.87, 0.33], [5.48, 8.64, 1.73], [5.49, 10.72, 7.51], [13.62, 2.7, 7.3], [3.9, 11.84, 11.03], [1.68, 8.23, 3.17], [10.36, 1.04, 9.49], [2.69, 13.01, 5.49], [14.47, 13.4, 0.6], [14.98, 10.54, 11.8], [1.76, 0.2, 0.5], [10.62, 4.56, 11.15], [1.95, 11.09, 7.35], [14.09, 13.75, 7.69], [9.47, 0.21, 2.61], [10.84, 12.29, 5.18], [11.92, 12.28, 1.16], [10.86, 4.71, 1.05], [8.32, 7.58, 3.83], [0.63, 6.51, 6.04], [0.51, 14.25, 12.13], [6.91, 12.73, 4.49], [1.01, 1.61, 11.17], [2.67, 14.92, 8.8], [7.31, 9.43, 13.65], [1.9, 4.8, 14.37], [8.62, 1.85, 13.66], [9.97, 8.22, 0.88], [2.87, 10.07, 14.59], [11.01, 8.17, 12.46], [5.55, 1.74, 0.09], [2.99, 7.67, 12.27], [9.35, 6.98, 8.6], [11.63, 6.61, 6.77], [13.13, 5.25, 14.71], [4.42, 14.88, 12.33], [13.72, 0.14, 3.85], [14.48, 6.39, 10.46], [9.14, 13.63, 11.91], [1.74, 3.86, 5.34], [8.56, 10.78, 0.58], [7.92, 14.58, 6.4], [14.57, 11.14, 4.11], [4.76, 4.07, 12.15], [1.96, 5.6, 10.6], [7.34, 2.88, 7.02], [11.65, 11.7, 10.07], [14.24, 3.65, 3.17], [7.05, 13.45, 0.02], [6.62, 15.15, 9.74], [4.44, 9.44, 9.84], [2.64, 4.4, 1.84], [4.62, 10.98, 3.12], [13.07, 6.53, 3.46]]}}, "density": {"method": "The volume that VASP's r²SCAN+rVV10 gave after the learned potential's quench.", "known_error": "It was about 4% under the measured density in 32 chalcogenide glasses and films.", "g_per_cm3": 5.38}, "thermal_conductivity": {"method": "Calculated by the harmonic theory of Allen and Feldman, in r²SCAN+rVV10 without spin, by our plane-wave PAW DFT code. That relaxed the cell's atoms again at its volume, to 0.003 eV/Å, and found its force constants by perturbation theory, at 300 eV and Γ. They were interpolated to 4×4×4 wavevectors. The long-ranged forces of the Born charges are left out in this cell, where the filled and empty levels at that k-point, which may be a defect's, lie within 0.5 eV, and the levels there are smeared by 0.05 eV. A mode's diffusivity sums its couplings to the others by the heat flux, and we gave that sum's delta function a Gaussian's standard deviation of 0.28 meV, which is four spacings of the lower half of the modes. The modes have Bose–Einstein statistics, and the structure is frozen at every temperature. Anharmonicity, the long free paths of sound waves, any electrons' heat and a film's interfaces are left out.", "known_error": "It usually reads low, and it failed its check on changes. For about 35 chalcogenide glasses and films at room temperature, it gave a median of about 0.75 of the measured value, and 0.6 to 1.15 for eight in ten. Most bulk selenides read about 0.7, as did Ge₂Sb₂Te₅, the best-measured film, while one laboratory's films and two Te-rich glasses mostly read high. It followed the changes among bulk Ge–Ga–Se glasses, but among like tellurides it did worse than assuming none. Other temperatures are unchecked, and many such glasses soften or crystallise below 600 K.", "at_300_k_w_per_m_k": 0.129, "along_x_y_and_z_at_300_k_w_per_m_k": [0.136, 0.125, 0.126], "by_temperature_w_per_m_k": {"100 K": 0.122, "150 K": 0.126, "200 K": 0.128, "250 K": 0.129, "300 K": 0.129, "400 K": 0.129, "500 K": 0.13, "600 K": 0.13}}, "run_times": ["r²SCAN+rVV10 relaxation, perturbation theory and Allen–Feldman sums in our DFT code (103 atoms): 4,058 s on 16 vCPUs (AMD EPYC)."]}